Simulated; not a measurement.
{"step": "CH2N* → CH2* + N*", "face": "IrAl(110)", "about": "Part of a network of reactions for the thermal atomic layer deposition of IrAl on itself. The slab was cut from the crystal at rev-vdW-DF2's lattice (a = 3.006 Å), and is 6.5 Å thick, with its lowest 50% of atoms held and Al and Ir outermost. In rev-vdW-DF2 it had the lowest surface energy, by only 1 to 3%, of 8 endings of 5 low-index faces that aren't polar, each in its smallest cell, at chemical potentials midway between those of the film's equilibria with its two neighbouring solids. In rev-vdW-DF2's tests of this slab with Cl, CO and an adatom, a finer k-mesh than the energies' moved an energy of adsorption by up to 0.04 eV (2.2%), a wider cell (where the site was the same) by 0.02 eV (1.0%), and more held layers by 0.08 eV (4.1%), where the percentages are of those energies' mean size.", "method": "Plane-wave PAW DFT in our DFT code. rev-vdW-DF2 made the structures and vibrations, from starts that learned potentials proposed, and r²SCAN+rVV10, optB88-vdW and RPBE are single points on those structures. optB88-vdW is close kin to rev-vdW-DF2, so their agreement shows little, and RPBE has no dispersion, so it binds large fragments too weakly. A star marks what is adsorbed. Each fragment is alone in its cell on a clean face, where a film that grows is crowded and rough. Energies are electronic, with no zero-point energy unless they say so. The slab is Al32Ir32, with its lowest 32 atoms held, in a cell of 1.02 nm² by 22.5 Å, with a dipole correction. Its k-mesh is 2×2 shifted for structures and 3×3 for energies, which are extrapolated from a Gaussian smearing of 0.2 eV. Each energy had a search for lower electronic states. rev-vdW-DF2's also tested for a magnet, and the other methods have spin only where it found one. Wavenumbers are with the slab held still, so by the reduced mass the stretch of a bond to one of its atoms is too low, by up to about half where that atom is much the lighter. Reactants and products are each at their lowest found, and apart, from runs that aren't among those timed here. Atoms count as bonded within 1.22 times the sum of their covalent radii plus 0.1 Å, and hollows of different stacking aren't told apart.", "search": "The learned potential PET-MAD began 18 scans and 40 guesses with the bonds half made, and refined the lowest, which it also tried at 24 other places. Another learned potential climbed from 32 copies of the lowest tops. DFT tried 3 of the lowest paths, and a lower one may exist. Moves between sites and conformers are taken to be faster than the step. One calculator jumped between all these structures, which is the likely cause of any warning on its trajectory's energy.", "known_errors": ["Against 15 barriers of small molecules on Ru, Rh, Ir and NiAl, derived from measurements (three are those of functionals that match molecular beams, one of them RPBE), the mean absolute error was 0.41 eV (46% of the mean size) in rev-vdW-DF2, 0.50 (55%) in r²SCAN+rVV10, 0.35 (39%) in optB88-vdW and 0.16 (18%) in RPBE. On average rev-vdW-DF2 put the 7 from the gas 0.56 eV (77%) too low, the 5 splittings on the surface 0.29 eV (31%) too low and the 3 recombinations 0.28 eV (22%) too high. In rev-vdW-DF2, 29 differences between them of over 0.2 eV (0.87 on average) were 58% off, and 86% had the right sign. So rev-vdW-DF2 missed our pass mark (0.2 eV and 25%, with differences under 50% off and 85% right in sign). RPBE met it. Trends between faces are barely tested. No measured case had a halogen, a precursor or a large ligand, or was on Mo or a silicide.", "A random 162 steps were searched again on PET-MAD alone, about three times as hard and from another seed. In rev-vdW-DF2 its top was over 0.1 eV lower (about 14% of a typical barrier) in 24, and that much higher in 11. Only 10 of the lower ones were converged saddles that lead to the products, and those were at most 0.5 eV lower.", "As a test of the program alone, VASP made r²SCAN+rVV10 single points on the same structures for 1099 steps of smaller fragments without spin. Its barriers differed from our DFT code's by a mean 0.004 eV (0.6% of their mean size), and by at most 0.03."], "outcome": "The top is a saddle that was converged on DFT's forces, with a negative curvature along its mode. DFT relaxations from its two sides gave the structures before and after it. Those could stop at 0.05 eV/Å, so either may be a shelf and no true minimum.", "top_above_the_reactants_eV": {"rev-vdW-DF2": 2.08, "r²SCAN+rVV10": 2.21, "optB88-vdW": 2.0, "RPBE": 2.1, "range": "0.21 eV, 10% of their mean size (0.21 eV without RPBE)"}, "reaction_energy_eV": {"rev-vdW-DF2": 0.85, "r²SCAN+rVV10": 0.8, "optB88-vdW": 0.82, "RPBE": 0.91, "range": "0.11 eV, 13% of their mean size (0.05 eV without RPBE)", "signs": "agree"}, "rates": {"about": "By transition-state theory, at kT/h over the highest in free energy of the top and the two sides, with no tunnelling, diffusion or count of equivalent paths. Where two fragments meet, a constant is per site, and is to be multiplied by both coverages. The adsorbate's atoms vibrate harmonically on a rigid slab, with imaginary modes and those under 50 cm⁻¹ raised to that, which understates the entropy of what is loosely bound.", "°C": [200, 300, 400], "forward": {"rev-vdW-DF2_zero_point_change_to_the_top_eV": -0.1, "rev-vdW-DF2_prefactor_over_the_top_at_300_°C_per_s": "1.1e+13", "log10_rate_constant_per_s": {"rev-vdW-DF2": [-8.1, -4.3, -1.7], "r²SCAN+rVV10": [-9.5, -5.5, -2.7], "optB88-vdW": [-7.2, -3.6, -1.1], "RPBE": [-8.3, -4.5, -1.8], "range": [2.3, 1.9, 1.6], "range_without_RPBE": [2.3, 1.9, 1.6]}}, "backward": {"rev-vdW-DF2_zero_point_change_to_the_top_eV": 0.0, "rev-vdW-DF2_prefactor_over_the_top_at_300_°C_per_s": "6.9e+12", "log10_rate_constant_per_s": {"rev-vdW-DF2": [-0.3, 2.0, 3.6], "r²SCAN+rVV10": [-2.2, 0.4, 2.3], "optB88-vdW": [0.2, 2.4, 4.0], "RPBE": [0.2, 2.4, 4.0], "range": [2.4, 2.0, 1.7], "range_without_RPBE": [2.4, 2.0, 1.7]}}}, "in_rev-vdW-DF2": {"apart": {"CH2N*": "C to 1 Ir; N to 1 Al and 2 Ir", "CH2*": "C to 1 Al and 2 Ir; H to 1 Al", "N*": "N to 2 Al and 2 Ir"}, "along_the_path": {"before": {"eV_against_the_top_on_the_structures_mesh": -2.01, "parting_C1–N4_Å": 1.37, "bonded": "C to 1 Ir; N to 2 Al and 1 Ir"}, "top": {"eV_against_the_top_on_the_structures_mesh": 0.0, "parting_C1–N4_Å": 2.17, "bonded": "C to 1 Ir; N to 2 Al and 1 Ir"}, "after": {"eV_against_the_top_on_the_structures_mesh": -0.26, "parting_C1–N4_Å": 3.14, "bonded": "C to 1 Ir; N to 2 Al and 1 Ir"}}, "at_the_top": {"bonds_to_the_slab_Å": {"C1–Ir(s)": [1.97], "N4–Al(s)": [1.91, 1.91], "N4–Ir(s)": [2.02]}, "own_bonds_Å": {"C1–H2": 1.1, "C1–H3": 1.1}, "bader_charge_e": -1.61, "bader_charges_e": {"C1": -0.16, "H2": 0.05, "H3": 0.05, "N4": -1.54}, "work_function_eV": {"clean": 5.22, "with_it": 4.95}, "d_band_centre_of_the_bonded_atoms_when_clean_eV": -1.69, "largest_move_of_a_slab_atom_Å": 0.23, "wavenumbers_cm-1": "306i 175 315 387 482 581 599 754 958 1386 2961 3037", "structure_Å": "C1 0.00 0.00 1.69; H2 -0.63 -0.66 2.30; H3 0.42 0.81 2.30; N4 -1.65 1.17 0.91; Ir(s) 0.66 -0.47 -0.11; Al(s) -2.11 -0.47 0.04; Al(s) -0.26 2.15 0.04; Ir(s) -3.02 2.14 -0.22"}}, "run_times": ["a search for a fragment's poses with the learned potential PET-MAD (68 atoms): 135 s on 16 vCPUs (Intel Xeon).", "a search for a step's saddles with the learned potential PET-MAD (68 atoms): 608 s on 16 vCPUs (Intel Xeon).", "rev-vdW-DF2 search for a saddle and its ends in our DFT code, with the learned potential PET-MAD choosing the steps (68 atoms): 1,188 s on 16 vCPUs (AMD EPYC).", "rev-vdW-DF2 relaxation of a slab in our DFT code (64 atoms): 18 s on 16 vCPUs (AMD EPYC).", "rev-vdW-DF2 single point on a slab in our DFT code, with a search for lower electronic states, 3 runs (64 to 68 atoms): 18 to 263 s each on 16 vCPUs (AMD EPYC, Intel Xeon).", "r²SCAN+rVV10 single point on a slab in our DFT code, with a search for lower electronic states, 2 runs (64 to 68 atoms): 67 to 181 s each on 16 vCPUs (AMD EPYC, Intel Xeon).", "optB88-vdW single point on a slab in our DFT code, with a search for lower electronic states, 2 runs (64 to 68 atoms): 24 to 29 s each on 16 vCPUs (AMD EPYC).", "RPBE single point on a slab in our DFT code, with a search for lower electronic states, 2 runs (64 to 68 atoms): 18 to 23 s each on 16 vCPUs (AMD EPYC).", "searches for saddles and their ends with a learned potential, and not DFT (68 atoms): 13 s on one shared H100.", "rev-vdW-DF2 force constants of an adsorbate by finite differences in our DFT code (68 atoms): 318 s on 16 vCPUs (Intel Xeon)."]}